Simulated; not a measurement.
{"formula": "YIr2Al10", "space_group": "Cmcm", "property": "optical response and colour of a metal", "method": {"name": "r²SCAN", "program": "dft", "known_error": "In our tests on 21 metals, its reflectance near 633 nm missed the measured one by 4 percentage points in the median, but by 19 to 28 in copper, TiN and AuAl₂, and in an earlier test by 38 in VN."}, "notes": ["The spectrum is that of independent particles, without local fields or spin–orbit coupling. The free electrons' damping isn't calculated, but taken as 0.1 eV. The transitions between bands are smeared by 0.1 eV, and their lifetimes, which would smooth peaks and dips, are left out.", "A reflectance is a flat surface's at normal incidence, and the colour is that of its mirror reflection in daylight. They and ε are means over polarisations. The film is free-standing and has that mean ε, and the sunlight is AM1.5G. The sphere is far smaller than the wavelength, and a value for a range is a mean over photon energy. The dip is the lowest clear local minimum from 390 to 750 nm, and its place is only rough.", "The lowest plasmon is taken as the first energy at which ε₁ rises through zero with an ε₂ under 2, or under 5 if that zero is sharp. The strongest peak of energy loss can lie far higher. Over 8 eV ε₁ often grazes zero, so the plasmon can be many eV wide, and another zero could have counted. Its energy hasn't been tested against measurement."], "structure": {"cell": {"a": 9.001, "b": 10.205, "c": 9.082}, "sites": [["Y", "4c", 0, 0.1278, 0.25], ["Ir", "8d", 0.25, 0.25, 0], ["Al", "8e", 0.219, 0, 0], ["Al", "8f", 0, 0.1562, 0.6034], ["Al", "8f", 0, 0.3799, 0.0548], ["Al", "8g", 0.1467, 0.6278, 0.25], ["Al", "8g", 0.2276, 0.3688, 0.25]], "relaxed_in": "r²SCAN", "starting_structure": "a guess, made by putting other elements into another crystal's structure, and relaxing or resizing it with learned potentials"}, "values": {"unscreened_plasma_energy_of_free_electrons_eV": 2.73, "least_unscreened_plasma_energy_over_polarisations_eV": 2.36, "polarisation_of_plasmon_and_onset": "along c", "lowest_plasmon_eV": 17.39, "interband_onset_eV": null, "reflectance_percent": {"450 nm": 59, "550 nm": 60, "633 nm": 58, "650 nm": 57}, "permittivity_at_633_nm": {"ε1": 7.9, "ε2": 32}, "dip_in_reflectance": {"wavelength_nm": 700, "reflectance_percent": 56}, "interband_ε2": {"0.5 eV": 57, "0.75 eV": 46, "1 eV": 41, "1.25 eV": 37, "1.5 eV": 31, "2 eV": 32, "3 eV": 20, "5 eV": 9.7}, "colour_CIELAB": {"L*": 81, "a*": -1, "b*": 0, "C*": 1}, "sunlight_absorbed_by_an_opaque_piece_percent": 40, "daylight_through_a_10_nm_film_percent": 14, "width_of_hyperbolic_range_eV": 0.0, "absorption_of_a_small_sphere_in_water_um2_per_um3": {"400 to 700 nm": 10, "700 to 1350 nm": 3.8}, "mean_interband_ε2_from_800_to_2500_nm": 41}, "ground_state": {"method": "r²SCAN", "program": "dft", "energy_above_hull_meV_per_atom": 4, "magnetic_order": "none"}, "notes_on_the_results": {"notes": ["The free electrons' plasma energy is 2.73 eV (2.8 along a, 2.4 along b and 3.0 along c). The plasmon is given for light polarised along c, where the crystal conducts best. That polarisation's ε₁ first rises through zero at 0.52 eV, but with an ε₂ of 55 that is too damped to count as a plasmon. The lowest zero that is sharp, or has little loss, is the plasmon at 17.39 eV.", "For light polarised along c, the ε₂ of the transitions between bands is already over 1 at 0.3 eV, the lowest energy that is looked at, so no onset is given. A clear window, in which it stays under 1 just above the plasmon, is looked for only where the plasmon lies under 5 eV.", "At 633 nm, depending on the polarisation, it reflects 59% along a, 55% along b and 59% along c, a contrast of 4 points.", "The absorption of a small sphere of it in water has no strong, clear peak between 0.5 and 5 eV, but rises to 55 μm² per μm³ by 5 eV. The sphere's plasmon needs ε₁ near −3.5 and a small ε₂.", "From 0.3 eV, the lowest energy that is looked at, to 0.59 eV, ε₁ is negative for one polarisation and positive for another, and that is the widest of several such stretches. But to count as hyperbolic it has to be larger in size than ε₂ in both, and no such range is 0.05 eV wide. Within that stretch it comes nearest at 0.44 eV, where ε is −14 + 75i along a, 17 + 74i along b and −16 + 66i along c."]}, "run_times": {"this_property": ["r²SCAN single point with independent-particle optics (26 atoms, 150 k-points, 75-point k-mesh for the optics, 231 bands, k·p interpolation between the k-points): 57 s on 16 vCPUs (AMD EPYC)."]}}